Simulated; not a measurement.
{"series": "Selective deposition: each inhibitor on bare Ir(111)", "what_changes": "the inhibitor", "about": "These values are gathered from the members' own records, and the series may have further members that aren't given here. A pair of members is compared in the methods that have both. The methods disagree on it if two put it in opposite orders, each by more than any stated margin, and it's otherwise too close to tell if one is within that margin. Signs are counted likewise. A percentage is null where the mean size is within the margin. Agreement between methods doesn't show that they're right.", "quantities": [{"quantity": "the whole molecule's adsorption energy, in eV", "methods_and_checks": ["Plane-wave PAW DFT on slabs in the DFT code. Learned potentials proposed the structures, r²SCAN+rVV10 converged them, and any other method is a single point on those. Energies have no zero-point terms. The fastest of the searched reactions is taken for each member, by transition-state theory at 250 °C and 10 Pa, so its sort can change along the series. No rate can exceed the gas's collisions with a site. A star marks what is bound to the surface, and an amorphous face is one small patch, whose sites may not be typical. A product can fall back until its by-product leaves, or until a further step uses it up, which is assumed to take a second. An H atom that splits off an arriving molecule on a metal is assumed not to return. This method's transition states missed our check against measurements: r²SCAN+rVV10 put 18 of 19, mostly of small molecules on silicon and metals, lower against the gas than experiments do, and was off by 0.38 eV on average (76% of their mean size, or 3.7 decades in a rate at 250 °C), and rev-vdW-DF2 by 0.30 eV (59%). A second check judged r²SCAN+rVV10's mean errors by pass marks that we fixed beforehand. Its measurements are mostly of small molecules, and its desorptions mostly of weakly bound ones, near 200 K. The 55 free-energy barriers to desorption from metals were 22% off, mostly too high, which passes, but is no better than guessing one value for all (rev-vdW-DF2 was 30% off, mostly too low, and misses). Without Au and Ag r²SCAN+rVV10's error is 32%, which would miss. The 31 on bare oxides and graphite were 18% off, which passes (rev-vdW-DF2 was 29% off, and misses). The 20 prefactors of desorption were 1.5 decades off, mostly too high, which only just passes, but is no better than guessing one value for all. The 16 free-energy barriers to a first reaction on metals were 26% off, mostly too low, which misses (rev-vdW-DF2 was 26% off, mostly too low, and misses). The 14 free-energy barriers to a layer's decomposition on metals were 51% off, mostly too high, which misses, and is no better than guessing one value for all (rev-vdW-DF2 was 50% off, and misses). The worst was four times too high, in a perfect layer that left its fragments no free site, and 3 more layers gave no value. The 10 chances that a precursor reacts at a collision were 4.2 decades off, too high in 8, which misses, and is no better than guessing one value for all (rev-vdW-DF2 was 4.0 decades off, too high in 8, and misses). About half of those references are our estimates from the dose that saturates a face, whereas the calculation is for its best site. The 12 chances that H₂ or CH₄ reacts at a collision with a metal were 1.6 decades off, too high in 12, which passes (rev-vdW-DF2 was 1.0 decades off, too high in 10, and passes). The 43 full layers' densities were 27% off, which misses. On metals the outcome was right for 42 of 43 molecules that react on heating, and 18 of 27 that leave whole, which misses. Another 5 of its slowest cases hadn't ended. No rate was checked for a precursor of Mo, Ru or Hf, on a native oxide, or for any precursor on a layer. These are calculated steps on ideal slabs, and no forecast of whether or where a film grows, even where the methods agree. A rule that we built on such steps called 22 of 50 published cases of selective deposition rightly (44%), where always saying “no selectivity” gets 25."], "members": [{"member": "BuSH [butanethiol]", "r²SCAN+rVV10": -1.95, "rev-vdW-DF2": -1.65, "optB88-vdW": -1.69}, {"member": "SiMe₃(NMe₂) [(dimethylamino)trimethylsilane]", "r²SCAN+rVV10": -1.42, "rev-vdW-DF2": -1.08, "optB88-vdW": -1.17}, {"member": "aniline", "r²SCAN+rVV10": -2.91, "rev-vdW-DF2": -2.41, "optB88-vdW": -2.13}], "agreement": {"margin": 0.03, "all methods": {"on_each_member's_sign": {"agree": 3, "disagree": 0}, "on_each_pair's_order": {"agree": 3, "disagree": 0}}, "rev-vdW-DF2 against r²SCAN+rVV10": {"on_each_member's_sign": {"agree": 3, "disagree": 0}, "on_each_pair's_order": {"agree": 3, "disagree": 0}, "mean_difference": 0.38, "mean_absolute_difference_as_percent_of_the_mean_size": 18.2, "mean_absolute_difference_in_changes_between_members_as_percent_of_their_mean_size": 13.4}, "optB88-vdW against r²SCAN+rVV10": {"on_each_member's_sign": {"agree": 3, "disagree": 0}, "on_each_pair's_order": {"agree": 3, "disagree": 0}, "mean_difference": 0.43, "mean_absolute_difference_as_percent_of_the_mean_size": 20.5, "mean_absolute_difference_in_changes_between_members_as_percent_of_their_mean_size": 35.6}}}, {"quantity": "the energy of the fastest reaction's top, from the reactants, in eV", "methods_and_checks": ["Plane-wave PAW DFT on slabs in the DFT code. Learned potentials proposed the structures, r²SCAN+rVV10 converged them, and any other method is a single point on those. Energies have no zero-point terms. The fastest of the searched reactions is taken for each member, by transition-state theory at 250 °C and 10 Pa, so its sort can change along the series. No rate can exceed the gas's collisions with a site. A star marks what is bound to the surface, and an amorphous face is one small patch, whose sites may not be typical. A product can fall back until its by-product leaves, or until a further step uses it up, which is assumed to take a second. An H atom that splits off an arriving molecule on a metal is assumed not to return. This method's transition states missed our check against measurements: r²SCAN+rVV10 put 18 of 19, mostly of small molecules on silicon and metals, lower against the gas than experiments do, and was off by 0.38 eV on average (76% of their mean size, or 3.7 decades in a rate at 250 °C), and rev-vdW-DF2 by 0.30 eV (59%). A second check judged r²SCAN+rVV10's mean errors by pass marks that we fixed beforehand. Its measurements are mostly of small molecules, and its desorptions mostly of weakly bound ones, near 200 K. The 55 free-energy barriers to desorption from metals were 22% off, mostly too high, which passes, but is no better than guessing one value for all (rev-vdW-DF2 was 30% off, mostly too low, and misses). Without Au and Ag r²SCAN+rVV10's error is 32%, which would miss. The 31 on bare oxides and graphite were 18% off, which passes (rev-vdW-DF2 was 29% off, and misses). The 20 prefactors of desorption were 1.5 decades off, mostly too high, which only just passes, but is no better than guessing one value for all. The 16 free-energy barriers to a first reaction on metals were 26% off, mostly too low, which misses (rev-vdW-DF2 was 26% off, mostly too low, and misses). The 14 free-energy barriers to a layer's decomposition on metals were 51% off, mostly too high, which misses, and is no better than guessing one value for all (rev-vdW-DF2 was 50% off, and misses). The worst was four times too high, in a perfect layer that left its fragments no free site, and 3 more layers gave no value. The 10 chances that a precursor reacts at a collision were 4.2 decades off, too high in 8, which misses, and is no better than guessing one value for all (rev-vdW-DF2 was 4.0 decades off, too high in 8, and misses). About half of those references are our estimates from the dose that saturates a face, whereas the calculation is for its best site. The 12 chances that H₂ or CH₄ reacts at a collision with a metal were 1.6 decades off, too high in 12, which passes (rev-vdW-DF2 was 1.0 decades off, too high in 10, and passes). The 43 full layers' densities were 27% off, which misses. On metals the outcome was right for 42 of 43 molecules that react on heating, and 18 of 27 that leave whole, which misses. Another 5 of its slowest cases hadn't ended. No rate was checked for a precursor of Mo, Ru or Hf, on a native oxide, or for any precursor on a layer. These are calculated steps on ideal slabs, and no forecast of whether or where a film grows, even where the methods agree. A rule that we built on such steps called 22 of 50 published cases of selective deposition rightly (44%), where always saying “no selectivity” gets 25."], "members": [{"member": "BuSH [butanethiol]", "note": "BuSH → SBu* + H*, by S–H scission.", "r²SCAN+rVV10": -1.68, "rev-vdW-DF2": -1.41, "optB88-vdW": -1.41}, {"member": "SiMe₃(NMe₂) [(dimethylamino)trimethylsilane]", "note": "SiMe₃(NMe₂) → C₅H₁₄NSi* + H*, by C–H scission.", "r²SCAN+rVV10": -1.03, "rev-vdW-DF2": -0.61, "optB88-vdW": -0.57}, {"member": "aniline", "note": "aniline → NHPh* + H*, by N–H scission.", "r²SCAN+rVV10": -1.86, "rev-vdW-DF2": -1.43, "optB88-vdW": -1.13}], "agreement": {"margin": 0.03, "all methods": {"on_each_member's_sign": {"agree": 3, "disagree": 0}, "on_each_pair's_order": {"agree": 2, "disagree": 1}}, "rev-vdW-DF2 against r²SCAN+rVV10": {"on_each_member's_sign": {"agree": 3, "disagree": 0}, "on_each_pair's_order": {"agree": 2, "disagree": 0, "too_close_to_tell": 1}, "mean_difference": 0.373, "mean_absolute_difference_as_percent_of_the_mean_size": 24.5, "mean_absolute_difference_in_changes_between_members_as_percent_of_their_mean_size": 19.3}, "optB88-vdW against r²SCAN+rVV10": {"on_each_member's_sign": {"agree": 3, "disagree": 0}, "on_each_pair's_order": {"agree": 2, "disagree": 1}, "mean_difference": 0.487, "mean_absolute_difference_as_percent_of_the_mean_size": 31.9, "mean_absolute_difference_in_changes_between_members_as_percent_of_their_mean_size": 55.4}}}, {"quantity": "the fastest reaction's barrier from the bound molecule, in eV", "methods_and_checks": ["Plane-wave PAW DFT on slabs in the DFT code. Learned potentials proposed the structures, r²SCAN+rVV10 converged them, and any other method is a single point on those. Energies have no zero-point terms. The fastest of the searched reactions is taken for each member, by transition-state theory at 250 °C and 10 Pa, so its sort can change along the series. No rate can exceed the gas's collisions with a site. A star marks what is bound to the surface, and an amorphous face is one small patch, whose sites may not be typical. A product can fall back until its by-product leaves, or until a further step uses it up, which is assumed to take a second. An H atom that splits off an arriving molecule on a metal is assumed not to return. This method's transition states missed our check against measurements: r²SCAN+rVV10 put 18 of 19, mostly of small molecules on silicon and metals, lower against the gas than experiments do, and was off by 0.38 eV on average (76% of their mean size, or 3.7 decades in a rate at 250 °C), and rev-vdW-DF2 by 0.30 eV (59%). A second check judged r²SCAN+rVV10's mean errors by pass marks that we fixed beforehand. Its measurements are mostly of small molecules, and its desorptions mostly of weakly bound ones, near 200 K. The 55 free-energy barriers to desorption from metals were 22% off, mostly too high, which passes, but is no better than guessing one value for all (rev-vdW-DF2 was 30% off, mostly too low, and misses). Without Au and Ag r²SCAN+rVV10's error is 32%, which would miss. The 31 on bare oxides and graphite were 18% off, which passes (rev-vdW-DF2 was 29% off, and misses). The 20 prefactors of desorption were 1.5 decades off, mostly too high, which only just passes, but is no better than guessing one value for all. The 16 free-energy barriers to a first reaction on metals were 26% off, mostly too low, which misses (rev-vdW-DF2 was 26% off, mostly too low, and misses). The 14 free-energy barriers to a layer's decomposition on metals were 51% off, mostly too high, which misses, and is no better than guessing one value for all (rev-vdW-DF2 was 50% off, and misses). The worst was four times too high, in a perfect layer that left its fragments no free site, and 3 more layers gave no value. The 10 chances that a precursor reacts at a collision were 4.2 decades off, too high in 8, which misses, and is no better than guessing one value for all (rev-vdW-DF2 was 4.0 decades off, too high in 8, and misses). About half of those references are our estimates from the dose that saturates a face, whereas the calculation is for its best site. The 12 chances that H₂ or CH₄ reacts at a collision with a metal were 1.6 decades off, too high in 12, which passes (rev-vdW-DF2 was 1.0 decades off, too high in 10, and passes). The 43 full layers' densities were 27% off, which misses. On metals the outcome was right for 42 of 43 molecules that react on heating, and 18 of 27 that leave whole, which misses. Another 5 of its slowest cases hadn't ended. No rate was checked for a precursor of Mo, Ru or Hf, on a native oxide, or for any precursor on a layer. These are calculated steps on ideal slabs, and no forecast of whether or where a film grows, even where the methods agree. A rule that we built on such steps called 22 of 50 published cases of selective deposition rightly (44%), where always saying “no selectivity” gets 25."], "members": [{"member": "BuSH [butanethiol]", "note": "BuSH → SBu* + H*, by S–H scission.", "r²SCAN+rVV10": 0.27, "rev-vdW-DF2": 0.24, "optB88-vdW": 0.28}, {"member": "SiMe₃(NMe₂) [(dimethylamino)trimethylsilane]", "note": "SiMe₃(NMe₂) → C₅H₁₄NSi* + H*, by C–H scission.", "r²SCAN+rVV10": 0.38, "rev-vdW-DF2": 0.47, "optB88-vdW": 0.6}, {"member": "aniline", "note": "aniline → NHPh* + H*, by N–H scission.", "r²SCAN+rVV10": 1.06, "rev-vdW-DF2": 0.98, "optB88-vdW": 1.0}], "agreement": {"margin": 0.03, "all methods": {"on_each_member's_sign": {"agree": 3, "disagree": 0}, "on_each_pair's_order": {"agree": 3, "disagree": 0}}, "rev-vdW-DF2 against r²SCAN+rVV10": {"on_each_member's_sign": {"agree": 3, "disagree": 0}, "on_each_pair's_order": {"agree": 3, "disagree": 0}, "mean_difference": -0.00667, "mean_absolute_difference_as_percent_of_the_mean_size": 11.7, "mean_absolute_difference_in_changes_between_members_as_percent_of_their_mean_size": 21.5}, "optB88-vdW against r²SCAN+rVV10": {"on_each_member's_sign": {"agree": 3, "disagree": 0}, "on_each_pair's_order": {"agree": 3, "disagree": 0}, "mean_difference": 0.0567, "mean_absolute_difference_as_percent_of_the_mean_size": 17.0, "mean_absolute_difference_in_changes_between_members_as_percent_of_their_mean_size": 35.4}}}, {"quantity": "the fastest reaction's effective free-energy barrier G at 250 °C and 10 Pa, in eV, such that its rate for a site is (kT/h) exp(−G/kT)", "methods_and_checks": ["Plane-wave PAW DFT on slabs in the DFT code. Learned potentials proposed the structures, r²SCAN+rVV10 converged them, and any other method is a single point on those. Energies have no zero-point terms. The fastest of the searched reactions is taken for each member, by transition-state theory at 250 °C and 10 Pa, so its sort can change along the series. No rate can exceed the gas's collisions with a site. A star marks what is bound to the surface, and an amorphous face is one small patch, whose sites may not be typical. A product can fall back until its by-product leaves, or until a further step uses it up, which is assumed to take a second. An H atom that splits off an arriving molecule on a metal is assumed not to return. This method's transition states missed our check against measurements: r²SCAN+rVV10 put 18 of 19, mostly of small molecules on silicon and metals, lower against the gas than experiments do, and was off by 0.38 eV on average (76% of their mean size, or 3.7 decades in a rate at 250 °C), and rev-vdW-DF2 by 0.30 eV (59%). A second check judged r²SCAN+rVV10's mean errors by pass marks that we fixed beforehand. Its measurements are mostly of small molecules, and its desorptions mostly of weakly bound ones, near 200 K. The 55 free-energy barriers to desorption from metals were 22% off, mostly too high, which passes, but is no better than guessing one value for all (rev-vdW-DF2 was 30% off, mostly too low, and misses). Without Au and Ag r²SCAN+rVV10's error is 32%, which would miss. The 31 on bare oxides and graphite were 18% off, which passes (rev-vdW-DF2 was 29% off, and misses). The 20 prefactors of desorption were 1.5 decades off, mostly too high, which only just passes, but is no better than guessing one value for all. The 16 free-energy barriers to a first reaction on metals were 26% off, mostly too low, which misses (rev-vdW-DF2 was 26% off, mostly too low, and misses). The 14 free-energy barriers to a layer's decomposition on metals were 51% off, mostly too high, which misses, and is no better than guessing one value for all (rev-vdW-DF2 was 50% off, and misses). The worst was four times too high, in a perfect layer that left its fragments no free site, and 3 more layers gave no value. The 10 chances that a precursor reacts at a collision were 4.2 decades off, too high in 8, which misses, and is no better than guessing one value for all (rev-vdW-DF2 was 4.0 decades off, too high in 8, and misses). About half of those references are our estimates from the dose that saturates a face, whereas the calculation is for its best site. The 12 chances that H₂ or CH₄ reacts at a collision with a metal were 1.6 decades off, too high in 12, which passes (rev-vdW-DF2 was 1.0 decades off, too high in 10, and passes). The 43 full layers' densities were 27% off, which misses. On metals the outcome was right for 42 of 43 molecules that react on heating, and 18 of 27 that leave whole, which misses. Another 5 of its slowest cases hadn't ended. No rate was checked for a precursor of Mo, Ru or Hf, on a native oxide, or for any precursor on a layer. These are calculated steps on ideal slabs, and no forecast of whether or where a film grows, even where the methods agree. A rule that we built on such steps called 22 of 50 published cases of selective deposition rightly (44%), where always saying “no selectivity” gets 25."], "members": [{"member": "BuSH [butanethiol]", "note": "BuSH → SBu* + H*, by S–H scission. In r²SCAN+rVV10 that rate is 10^4.4 s⁻¹. Even unreacted, the molecule stays bound for over a second.", "r²SCAN+rVV10": 0.9, "rev-vdW-DF2": 0.9, "optB88-vdW": 0.9}, {"member": "SiMe₃(NMe₂) [(dimethylamino)trimethylsilane]", "note": "SiMe₃(NMe₂) → C₅H₁₄NSi* + H*, by C–H scission. In r²SCAN+rVV10 that rate is 10^4.3 s⁻¹. By r²SCAN+rVV10 at 250 °C its H could return within a second, so its rate holds only if that H is carried off.", "r²SCAN+rVV10": 0.9, "rev-vdW-DF2": 1.01, "optB88-vdW": 1.05}, {"member": "aniline", "note": "aniline → NHPh* + H*, by N–H scission. In r²SCAN+rVV10 that rate is 10^4.3 s⁻¹. By r²SCAN+rVV10 at 250 °C its H could return within a second, so its rate holds only if that H is carried off. Even unreacted, the molecule stays bound for over a second.", "r²SCAN+rVV10": 0.91, "rev-vdW-DF2": 0.9, "optB88-vdW": 0.9}], "agreement": {"margin": 0.05, "all methods": {"on_each_member's_sign": {"agree": 3, "disagree": 0}, "on_each_pair's_order": {"agree": 0, "disagree": 0, "too_close_to_tell": 3}}, "rev-vdW-DF2 against r²SCAN+rVV10": {"on_each_member's_sign": {"agree": 3, "disagree": 0}, "on_each_pair's_order": {"agree": 0, "disagree": 0, "too_close_to_tell": 3}, "mean_difference": 0.0333, "mean_absolute_difference_as_percent_of_the_mean_size": 4.4, "mean_absolute_difference_in_changes_between_members_as_percent_of_their_mean_size": null}, "optB88-vdW against r²SCAN+rVV10": {"on_each_member's_sign": {"agree": 3, "disagree": 0}, "on_each_pair's_order": {"agree": 0, "disagree": 0, "too_close_to_tell": 3}, "mean_difference": 0.0467, "mean_absolute_difference_as_percent_of_the_mean_size": 5.9, "mean_absolute_difference_in_changes_between_members_as_percent_of_their_mean_size": null}}}]}